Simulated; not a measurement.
{"series": "CNCO* → CN* + CO*, on the clean faces of conductors", "what_changes": "the face", "about": "These values are gathered from the members' own records, and the series may have further members that aren't given here. A pair of members is compared in the methods that have both. The methods disagree on it if two put it in opposite orders, each by more than any stated margin, and it's otherwise too close to tell if one is within that margin. Signs are counted likewise. A percentage is null where the mean size is within the margin. Agreement between methods doesn't show that they're right.", "quantities": [{"quantity": "the reaction's energy, in eV", "methods_and_checks": ["Plane-wave PAW DFT. rev-vdW-DF2 made the structures and vibrations, from starts that learned potentials proposed, and r²SCAN+rVV10, optB88-vdW and RPBE are single points on those structures. optB88-vdW is close kin to rev-vdW-DF2, so their agreement shows little, and RPBE has no dispersion, so it binds large fragments too weakly. A star marks what is adsorbed. Each fragment is alone in its cell on a clean face, where a film that grows is crowded and rough. Energies are electronic, with no zero-point energy unless they say so. Against 9 binding energies of H, O and small molecules on Ru, Rh and Ir, derived from measurements, the mean absolute error was 0.33 eV (29% of the mean size) in rev-vdW-DF2, 0.49 (43%) in r²SCAN+rVV10, 0.33 (29%) in optB88-vdW and 0.29 (25%) in RPBE. In rev-vdW-DF2, all of them were too strong. RPBE's error is mostly that of NH₃ and two alkanes, which it binds too weakly or not at all. In rev-vdW-DF2, 7 differences between them of over 0.2 eV (0.61 on average) were 25% off, and 100% had the right sign. So rev-vdW-DF2 missed our pass mark (0.2 eV and 25%, with differences under 50% off and 85% right in sign). Trends between faces are barely tested. No measured case had a halogen, a precursor or a large ligand, or was on Mo or a compound. No measured case had B, Si, P, a bare cluster or a C–C scission, and the error in an energy of formation grows with each atom."], "members": [{"member": "Co(0001)", "rev-vdW-DF2": -1.1, "r²SCAN+rVV10": -1.38, "optB88-vdW": -1.07, "RPBE": -0.66}, {"member": "Ru(10-15)", "rev-vdW-DF2": -1.6, "r²SCAN+rVV10": -1.76, "optB88-vdW": -1.55, "RPBE": -1.26}], "agreement": {"margin": 0.05, "all methods but RPBE": {"on_each_member's_sign": {"agree": 2, "disagree": 0}, "on_each_pair's_order": {"agree": 1, "disagree": 0}}, "all methods": {"on_each_member's_sign": {"agree": 2, "disagree": 0}, "on_each_pair's_order": {"agree": 1, "disagree": 0}}, "r²SCAN+rVV10 against rev-vdW-DF2": {"on_each_member's_sign": {"agree": 2, "disagree": 0}, "on_each_pair's_order": {"agree": 1, "disagree": 0}, "mean_difference": -0.22, "mean_absolute_difference_as_percent_of_the_mean_size": 16.3, "mean_absolute_difference_in_changes_between_members_as_percent_of_their_mean_size": 24.0}, "optB88-vdW against rev-vdW-DF2": {"on_each_member's_sign": {"agree": 2, "disagree": 0}, "on_each_pair's_order": {"agree": 1, "disagree": 0}, "mean_difference": 0.04, "mean_absolute_difference_as_percent_of_the_mean_size": 3.0, "mean_absolute_difference_in_changes_between_members_as_percent_of_their_mean_size": 4.0}, "RPBE against rev-vdW-DF2": {"on_each_member's_sign": {"agree": 2, "disagree": 0}, "on_each_pair's_order": {"agree": 1, "disagree": 0}, "mean_difference": 0.39, "mean_absolute_difference_as_percent_of_the_mean_size": 28.9, "mean_absolute_difference_in_changes_between_members_as_percent_of_their_mean_size": 20.0}}}, {"quantity": "the barrier, as the rise from the reactants to the highest of them, the top and the products, in eV", "methods_and_checks": ["Plane-wave PAW DFT. rev-vdW-DF2 made the structures and vibrations, from starts that learned potentials proposed, and r²SCAN+rVV10, optB88-vdW and RPBE are single points on those structures. optB88-vdW is close kin to rev-vdW-DF2, so their agreement shows little, and RPBE has no dispersion, so it binds large fragments too weakly. A star marks what is adsorbed. Each fragment is alone in its cell on a clean face, where a film that grows is crowded and rough. Energies are electronic, with no zero-point energy unless they say so. Against 15 barriers of small molecules on Ru, Rh, Ir and NiAl, derived from measurements (three are those of functionals that match molecular beams, one of them RPBE), the mean absolute error was 0.41 eV (46% of the mean size) in rev-vdW-DF2, 0.50 (55%) in r²SCAN+rVV10, 0.35 (39%) in optB88-vdW and 0.16 (18%) in RPBE. On average rev-vdW-DF2 put the 7 from the gas 0.56 eV (77%) too low, the 5 splittings on the surface 0.29 eV (31%) too low and the 3 recombinations 0.28 eV (22%) too high. In rev-vdW-DF2, 29 differences between them of over 0.2 eV (0.87 on average) were 58% off, and 86% had the right sign. So rev-vdW-DF2 missed our pass mark (0.2 eV and 25%, with differences under 50% off and 85% right in sign). RPBE met it. Trends between faces are barely tested. No measured case had a halogen, a precursor or a large ligand, or was on Mo or a silicide. No measured case had B, Si, P, a bare cluster or a C–C scission, and the error in an energy of formation grows with each atom."], "members": [{"member": "Co(0001)", "rev-vdW-DF2": 0.41, "r²SCAN+rVV10": 0.12, "optB88-vdW": 0.45, "RPBE": 0.86}, {"member": "Ru(10-15)", "note": "In DFT a rough band between a minimum of the reactants and one of the products showed no saddle above both, so the top is the highest minimum on it.", "rev-vdW-DF2": 0.0, "r²SCAN+rVV10": 0.0, "optB88-vdW": 0.0, "RPBE": 0.0}], "agreement": {"margin": 0.05, "all methods but RPBE": {"on_each_member's_sign": {"agree": 1, "disagree": 0, "too_close_to_tell": 1}, "on_each_pair's_order": {"agree": 1, "disagree": 0}}, "all methods": {"on_each_member's_sign": {"agree": 1, "disagree": 0, "too_close_to_tell": 1}, "on_each_pair's_order": {"agree": 1, "disagree": 0}}, "r²SCAN+rVV10 against rev-vdW-DF2": {"on_each_member's_sign": {"agree": 1, "disagree": 0, "too_close_to_tell": 1}, "on_each_pair's_order": {"agree": 1, "disagree": 0}, "mean_difference": -0.145, "mean_absolute_difference_as_percent_of_the_mean_size": 70.7, "mean_absolute_difference_in_changes_between_members_as_percent_of_their_mean_size": 70.7}, "optB88-vdW against rev-vdW-DF2": {"on_each_member's_sign": {"agree": 1, "disagree": 0, "too_close_to_tell": 1}, "on_each_pair's_order": {"agree": 1, "disagree": 0}, "mean_difference": 0.02, "mean_absolute_difference_as_percent_of_the_mean_size": 9.8, "mean_absolute_difference_in_changes_between_members_as_percent_of_their_mean_size": 9.8}, "RPBE against rev-vdW-DF2": {"on_each_member's_sign": {"agree": 1, "disagree": 0, "too_close_to_tell": 1}, "on_each_pair's_order": {"agree": 1, "disagree": 0}, "mean_difference": 0.225, "mean_absolute_difference_as_percent_of_the_mean_size": 109.8, "mean_absolute_difference_in_changes_between_members_as_percent_of_their_mean_size": 109.8}}}]}